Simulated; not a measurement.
{"formula": "Sc6GaSn2", "space_group": "P-62m", "property": "Mössbauer parameters", "of": {"nucleus": "119Sn"}, "method": {"name": "r²SCAN", "program": "dft", "known_error": "In our tests its isomer shifts missed 27 measured ones by 0.12 mm/s on average, and its splittings were typically a quarter off, and too large for tin(II)."}, "notes": ["The parameters are for atoms at rest. Velocities are for the γ ray of 23.87 keV. The splitting has the sign of eQVzz, for the excited level's tabulated quadrupole moment Q of −132 mb (Stone, IAEA, INDC(NDS)-0833, 2021).", "The hyperfine field rests on the calculated magnetic order, leaves out its orbital and dipolar parts, and isn't given as a value. At Sb in Pd₂MnSb it was 15% too large (Phys. Rev. C 13, OSTI 7362589).", "The isomer shift is against CaSnO₃ or SnO₂, from the density at the nucleus by a straight line that is fitted to the measured shifts of 27 sites. How well it ranks similar crystals hasn't been tested.", "Spin–orbit coupling is left out, which can move the gradients at and beside Sn. In our tests it moved some heavy elements' by next to nothing, and Bi's in Bi₂Se₃ by over half.", "The gradients are those of the magnetic state, whose order, uneven filling of the orbitals or slight distortion can give a site a gradient or an asymmetry that the structure's symmetry forbids.", "The remaining notes are on the crystal's structure and ground state.", "r²SCAN can give a metal moments that are too large, or that the real one lacks, and can choose the wrong order."], "values": {"sites": {"Sn": {"isomer_shift_mm_per_s": 1.75, "quadrupole_splitting_mm_per_s": -0.57, "Vzz_1e21_V_per_m2": 6.85, "asymmetry": 0, "Vzz_axis": "along c", "contact_hyperfine_field_T": null}}}, "structure": {"cell": {"a": 7.686, "c": 4.057}, "sites": [["Sc", "3f", 0.4045, 0, 0], ["Sc", "3g", 0.7564, 0, 0.5], ["Ga", "1a", 0, 0, 0], ["Sn", "2d", "1/3", "2/3", 0.5]], "relaxed_in": "r²SCAN", "starting_structure": "a calculated one from the Alexandria database"}, "ground_state": {"method": "r²SCAN", "program": "dft", "energy_above_hull_meV_per_atom": 0, "magnetic_order": "ferromagnetic"}, "notes_on_the_results": {"notes": ["At Sn the calculation gives a contact hyperfine field of −12.4 T, counted as positive along the crystal's net spin moment.", "By Löwdin's projections, Sn's valence shell holds 1.44 s and 3.58 p electrons, of which the p orbital along the axis of Vzz holds 1.13 electrons, and the two across it 1.22 each on average. These counts move charge from anions to cations, so they compare only between sites with like neighbours, and to about 0.03 electron. In our tests an imbalance of under 0.2 electron followed the gradient poorly. In a few test crystals an s electron was worth about +3.6 mm/s of shift, and a p electron −0.4."]}, "run_times": {"this_property": ["r²SCAN single point with electric field gradients, 2 runs (9 atoms, spin-polarised): 53 s (1,296 k-points) and 73 s (2,420 k-points) on 16 vCPUs (AMD EPYC).", "r²SCAN single point (9 atoms, 588 k-points, spin-polarised): 1.7 min on 4 vCPUs (AMD EPYC).", "Together these used 40 vCPU-minutes."]}}